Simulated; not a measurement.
{"formula": "RbTl2TaF8", "space_group": "P2/m", "property": "band gap", "method": {"name": "HSE06, without phonons or spin–orbit coupling, but for the values that name the coupling", "program": "dft", "known_error": "We have no test on such crystals, and in our tests on other compounds of early transition metals HSE06 was usually wider than the measured gap, mostly an edge of absorption, by 0.4 to 1.0 eV."}, "notes": ["The change that spin–orbit coupling makes to the gap is from HSE06 made self-consistent with it.", "In our tests on five halides of Tl or Pb, HSE06's gap with the coupling was 0.4 to 1.0 eV narrower than the measured one.", "Coordinates of k are in the reciprocal axes of the conventional cell."], "values": {"band_gap_eV": 4.22, "gap_type": "indirect", "valence_top_at": "zone-boundary point k = (0.5, 0, −0.5)", "conduction_bottom_at": "zone-boundary point k = (0.5, 0, 0)", "least_direct_gap_eV": 4.27, "least_direct_gap_at": "zone-boundary point k = (0.5, 0, 0)", "band_gap_with_spin_orbit_eV": 4.14, "least_direct_gap_with_spin_orbit_eV": 4.19}, "structure": {"cell": {"a": 4.775, "b": 8.154, "c": 6.621, "beta": 94.86}, "sites": [["Rb", "1a", 0, 0, 0], ["Tl", "2l", 0.5, 0.235, 0.5], ["Ta", "1b", 0, 0.5, 0], ["F", "2m", 0.4831, 0, 0.2719], ["F", "2n", 0.3488, 0.5, 0.1598], ["F", "4o", 0.1203, 0.3303, 0.8272]], "relaxed_in": "r²SCAN", "starting_structure": "a calculated one from the Alexandria database"}, "ground_state": {"method": "r²SCAN", "program": "dft", "energy_above_hull_meV_per_atom": 87, "band_gap_eV": 3.49, "band_gap_with_spin_orbit_eV": 3.4, "magnetic_order": "none"}, "run_times": {"this_property": ["HSE06 single point with band energies, 2 runs (12 atoms): 11 s (24 k-points, bands at 6 k-points) and 13 s (20 k-points, bands at 2 k-points) on 16 vCPUs (Intel Xeon).", "HSE06+SOC single point with band energies (12 atoms, 20 k-points, bands at 2 k-points): 69 s on 16 vCPUs (Intel Xeon).", "Together these used 25 vCPU-minutes."]}}